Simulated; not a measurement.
{"formula": "SrAgAl", "space_group": "Pnma", "property": "orbital make-up of the electronic states", "method": {"name": "r²SCAN, with Löwdin's projections of the states", "program": "our DFT code", "known_error": "In our tests on 61 crystals, our DFT code and VASP agreed within 0.05 eV on a centre and 1 point on a share nine times in ten, but another choice of orbitals often changes a share by 10 to 60% of itself, and typically moves a centre by 0.1 eV, or by 0.3 for an early metal's d and 0.7 for a metal's p."}, "notes": ["Our DFT code projects the states on free atoms' orbitals, made orthogonal by Löwdin's method, and our own script averages over energy, so counts and shares are approximate.", "A shell's centre is the mean energy of the middle 80% of its filled states, over all its element's atoms, and its marks are the means around their 10% and 90% points. Its count includes its share of the bonds, so a formally empty shell has one too.", "Energies are from the Fermi level, and states are counted down to −12 eV, or −17 for Al 3p. A shell may have gaps between its marks, so its centre is a mean and needn't be a level. Weight in a distant band can pull a mark far out, and the centre too.", "Densities of states are of both spins, and are converged to about 5%, except beside narrow peaks and in dips. Those at the Fermi level are averaged over about 0.1 eV, so beside a steep edge they take in its tail.", "The rest of the states lies in shells that aren't named, such as most elements' outer s, or in no orbital, as between the atoms. Most metals' empty p shells aren't projected on, so their neighbours' counts and shares take in part of that weight.", "The empty d shell of Sr is projected on for the shares, and not for the counts.", "The d shell of Sr is wide enough to take in part of the neighbours' states, so its weight at the Fermi level can be too high."], "structure": {"cell": {"a": 7.61, "b": 4.715, "c": 8.254}, "sites": [["Sr", "4c", 0.0242, 0.25, 0.1779], ["Ag", "4c", 0.2929, 0.25, 0.8774], ["Al", "4c", 0.141, 0.25, 0.5607]], "relaxed_in": "r²SCAN", "starting_structure": "a calculated one from the Alexandria database"}, "values": {"filled_shells": {"Ag 4d": {"electrons_per_atom": 9.8, "centre_eV": -5.35, "lower_mark_eV": -5.8, "upper_mark_eV": -4.9}, "Al 3p": {"electrons_per_atom": 2.8, "centre_eV": -2.02, "lower_mark_eV": -5.3, "upper_mark_eV": -0.4}}, "states_at_the_fermi_level_per_eV_per_atom": 0.35, "mean_states_per_eV_per_atom_in_ranges_from_the_fermi_level": {"−1.5 to 0 eV": 0.47, "−0.3 to 0 eV": 0.35, "0 to 0.3 eV": 0.41, "0 to 1.5 eV": 0.47}, "shares_at_the_fermi_level_percent": {"Al 3p": 47, "Sr 4d": 31, "Ag 4d": 3, "the rest": 19}, "states_at_the_fermi_level_per_eV_per_atom_of_its_element": {"Sr 4d": 0.33, "Ag 4d": 0.035, "Al 3p": 0.49}}, "ground_state": {"method": "r²SCAN", "program": "our DFT code", "energy_above_hull_meV_per_atom": 25, "magnetic_order": "none"}, "notes_on_the_results": {"notes": ["Within 1.5 eV of the Fermi level the density of states, per eV and atom and averaged over about 0.1 eV, is highest (0.74) at the upper end of that range. Within 1.5 eV of the Fermi level it is lowest (0.34) at +1.25 eV."]}, "run_times": {"this_property": ["Our DFT code, r²SCAN single point with density of states, 2 runs (12 atoms, 200 k-points, 1,008-point k-mesh for the density of states): 33 to 37 s each on 16 vCPUs (Intel Xeon).", "Of these, the runs added for the analysis of the shells (methods run: r²SCAN) used 9.9 vCPU-minutes.", "Of these, the runs added for the analysis of the Fermi level (methods run: r²SCAN) used 8.8 vCPU-minutes.", "A calculation may also rest on runs that weren't added for it."]}}